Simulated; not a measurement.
{"formula": "Cu2ZnSnSe4", "space_group": "I-42m", "property": "relaxed structure and ground state", "method": {"name": "r²SCANh", "program": "dft", "in_general": "The crystal is relaxed with density functional theory in a plane-wave PAW code, using r²SCANh, a hybrid of r²SCAN with a tenth of exact exchange, with spin. DFT starts from a learned potential's guess (PET-MAD or PET-OMat) where that lies near the starting structure, and from the starting structure too where the guess goes far. A few collinear magnetic orders are tried wherever a moment survives, and the relaxation keeps the starting symmetry unless such an order lowers it. All this is at 0 K, for perfectly ordered crystals, without zero-point energy, spin–orbit coupling, a Hubbard U or long-range dispersion forces. Here r²SCAN relaxes each crystal first and searches its magnetic orders. r²SCANh then relaxes it again on a coarser k-mesh, and its energy is corrected to the usual mesh by the change that r²SCAN shows between the two. That leaves an error of about 2 meV per atom in an insulator, and up to 20 in a metal. Where both functionals give a crystal no moments and a gap of over 0.15 eV, and r²SCAN shows that the coarser mesh displaces its structure, that is corrected in the same way."}, "structure": {"cell": {"a": 5.678, "c": 11.429}, "sites": [["Cu", "4d", 0, 0.5, 0.25], ["Zn", "2a", 0, 0, 0], ["Sn", "2b", 0, 0, 0.5], ["Se", "8i", 0.2425, 0.2425, 0.1328]], "relaxed_in": "r²SCANh", "starting_structure": "a calculated one from the Materials Project", "before_relaxation": {"space_group": "I-42m", "cell": {"a": 5.758, "c": 11.521}, "sites": [["Cu", "4d", 0, 0.5, 0.25], ["Zn", "2a", 0, 0, 0], ["Sn", "2b", 0, 0, 0.5], ["Se", "8i", 0.2409, 0.2409, 0.1352]]}}, "values": {"volume_Å3_per_atom": 23.03, "density_g_per_cm3": 5.65, "formation_energy_eV_per_atom": -0.521, "band_gap_eV": 0.56, "least_direct_gap_eV": 0.56, "magnetic_order": "none"}, "notes_on_the_results": {"notes": ["Relaxed Cu₂ZnSnSe₄: space group I-42m, 8 atoms in the primitive cell, 23.03 Å³ per atom, 5.65 g/cm³", "Neighbours: Cu has 4 Se at 2.41 Å [CuSe₄ tetrahedron]. Zn has 4 Se at 2.47 Å [ZnSe₄ tetrahedron, angles 104 to 112°]. Sn has 4 Se at 2.57 Å [SnSe₄ tetrahedron]. Se has 2 Cu at 2.41 Å, 1 Zn at 2.47 Å and 1 Sn at 2.57 Å.", "Formation energy: −0.521 eV per atom, from fcc Cu (space group Fm-3m), hcp Zn (space group P6_3/mmc), grey Sn (space group Fd-3m) and trigonal Se (space group P3_121).", "Magnetism: no moments. No lower state with moments came from a search in r²SCAN, or from a start with high spins in r²SCANh.", "r²SCAN had relaxed the crystal to 23.10 Å³ per atom.", "Band gap (r²SCANh): 0.56 eV, direct, at Γ. On this structure r²SCAN has no gap."], "on_the_method": {"caveats": ["This is the stannite ordering. Neutron studies find the kesterite ordering, with Cu and Zn partly mixed."]}}, "run_times": {"this_calculation": ["r²SCAN single point, 7 runs (8 atoms): from 5 s (75 k-points) to 26 s (432 k-points) on 4 vCPUs, summing to 1.7 min.", "r²SCAN relaxation (8 atoms, 200 k-points, 4 steps): 25 s on 4 vCPUs (AMD EPYC).", "r²SCANh single point, 3 runs (8 atoms, 75 k-points): from 11 s to 63 s (spin-polarised) on 16 vCPUs, summing to 99 s.", "r²SCANh single point, 3 runs (8 atoms, 75 k-points): from 18 s to 80 s (spin-polarised) on 16 vCPUs (AMD EPYC), summing to 2.2 min.", "PBEsol+U single point (8 atoms, 16 k-points, spin-polarised): 10 s on 4 vCPUs (AMD EPYC).", "r²SCANh relaxation (8 atoms, 75 k-points, 4 steps): 84 s on 16 vCPUs (Intel Xeon).", "r²SCAN single point with band energies, 2 runs (8 atoms, 245 k-points): 9 s (bands at 3 k-points) and 21 s (bands at 105 k-points) on 4 vCPUs (AMD EPYC).", "r²SCAN single point with band energies (8 atoms, 245 k-points, bands at 392 k-points): 24 s on 16 vCPUs (Intel Xeon).", "r²SCANh single point with band energies, 2 runs (8 atoms, 75 k-points): 29 s (bands at 3 k-points) and 48 s (bands at 2 k-points) on 16 vCPUs.", "Together these used 2.0 vCPU-hours."]}}